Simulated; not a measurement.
{"formula": "BiNi2BP2O10", "space_group": "P2_1/m", "property": "vacancy", "of": {"defect": "Bi vacancy", "charge": 0}, "method": {"name": "r²SCAN+U (U = 2.4 eV on Ni) supercell, relaxed in a fixed cell", "program": "dft"}, "notes": ["It is in an antiferromagnetic supercell of 128 atoms that repeats every 10.2 Å.", "In the compound the chemical potential of Bi is at most its element's, and wherever it is lower, the vacancy costs less by as much.", "Only the neutral defect was calculated, though in a crystal with a gap a charged one may cost less.", "The values leave out spin–orbit coupling.", "The remaining notes are on the crystal's structure and ground state.", "In our tests on oxides of divalent Mn or Ni, the gap in r²SCAN with a U was mostly too narrow, by up to 1.8 eV.", "r²SCAN+U can choose the wrong magnetic order, or give one to a crystal that really has none."], "structure": {"cell": {"a": 5.052, "b": 11.262, "c": 6.335, "beta": 107.1}, "sites": [["Bi", "2e", 0.2489, 0.25, 0.0566], ["Ni", "4f", 0.1509, 0.6058, 0.6648], ["B", "2e", 0.4377, 0.25, 0.512], ["P", "4f", 0.2937, 0.5645, 0.2144], ["O", "2e", 0.1513, 0.25, 0.3639], ["O", "2e", 0.6258, 0.25, 0.3743], ["O", "4f", 0.0833, 0.5492, 0.3451], ["O", "4f", 0.1463, 0.6253, 0.9922], ["O", "4f", 0.4303, 0.0518, 0.1815], ["O", "4f", 0.4658, 0.1446, 0.6542]], "relaxed_in": "r²SCAN+U (U = 2.4 eV on Ni)", "starting_structure": "a measured one from the Crystallography Open Database"}, "values": {"formation_energy_with_its_atom_put_in_its_element_eV": 8.15, "element_as": "rhombohedral Bi (space group R-3m)", "change_of_net_moment_muB": 0.8}, "ground_state": {"method": "r²SCAN+U", "program": "dft", "energy_above_hull_meV_per_atom": 0, "magnetic_order": "antiferromagnetic"}, "notes_on_the_results": {"notes": ["Relaxing moves the nearest atoms: 6 O by 0.05 to 0.15 Å outwards.", "The crystal's gap in r²SCAN+U is 4.09 eV, and the vacancy leaves 1.0 empty states in it, about 0.7 eV above the valence band, and 1.0 empty states in it, about 3.7 eV above the valence band, and 2.0 empty states about 0.2 eV above the valence band. Further empty levels lie down to about 0.2 eV under the conduction band.", "If Bi's charge in the crystal is +3, as was assumed, its vacancy leaves three holes. A U can hold them on single atoms, so relaxations were started with them on chosen atoms, and with none chosen. In the lowest, no single atom with a U takes up much of them. Of the four starts, two ended in that state. The start on 1 Ni at 3.4 Å and 2 Ni at 3.5 Å ended with them on no single atom with a U, 0.06 eV higher, and with a net moment of 2.9 μB in the cell against the lowest's 0.8. The start with none chosen ended with them on no single atom with a U, 0.03 eV higher. No start put a lone hole on a single anion. Other placements may be lower.", "A learned potential (PET-OMat) gave DFT its first guess. It also pushed the atoms around this vacancy to look for other minima, and the lowest that it reached in that way led DFT to a higher form. Two further starting structures for DFT had a new bond between two of the vacancy's anions. Those gave no clearly lower form. Also relaxed: the same site from a pushed guess, 0.17 eV higher (its largest move is O's 1.14 Å and its shortest new contact is O–O at 1.45 Å)."]}, "run_times": {"this_property": ["The learned potential PET-OMat, relaxations of a supercell with a vacancy (127 atoms, 1 defect position): 2.5 min on 16 vCPUs (Intel Xeon).", "r²SCAN+U relaxation in a fixed cell, 14 runs (6 k-points, spin-polarised): from 2.6 min (128 atoms, 6 steps) to 7.8 min (127 atoms, 16 steps) on 16 vCPUs (AMD EPYC), summing to 74 min.", "r²SCAN+U single point, 3 runs (spin-polarised): from 17 s (32 atoms, 24 k-points) to 2.8 min (127 atoms, 12 k-points) on 16 vCPUs (AMD EPYC), summing to 3.6 min.", "Together these used 21 vCPU-hours.", "Its runs, timed or not, include those on the perfect crystal, but not any shared ones behind its element's energy."]}}